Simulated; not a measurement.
{"formula": "SrCoNi2", "space_group": "R-3m", "property": "optical response and colour of a metal", "method": {"name": "r²SCAN", "program": "dft", "known_error": "In our tests on 21 metals, its reflectance near 633 nm missed the measured one by 4 percentage points in the median, but by 19 to 28 in copper, TiN and AuAl₂, and in an earlier test by 38 in VN."}, "notes": ["The spectrum is that of independent particles, without local fields or spin–orbit coupling. The free electrons' damping isn't calculated, but taken as 0.1 eV. The transitions between bands are smeared by 0.1 eV, and their lifetimes, which would smooth peaks and dips, are left out.", "A reflectance is a flat surface's at normal incidence, and the colour is that of its mirror reflection in daylight. They and ε are means over polarisations. The film is free-standing and has that mean ε, and the sunlight is AM1.5G. The sphere is far smaller than the wavelength, and a value for a range is a mean over photon energy. The dip is the lowest clear local minimum from 390 to 750 nm, and its place is only rough.", "These are the figures of the magnetic order that is given, and can change much with that order. The plasma energy and colour can be far off if the moments are false.", "The lowest plasmon is taken as the first energy at which ε₁ rises through zero with an ε₂ under 2, or under 5 if that zero is sharp. The strongest peak of energy loss can lie far higher.", "The remaining notes are on the crystal's structure and ground state.", "r²SCAN puts the magnetic metals Cr, Fe and Co too low in energy beside many of their compounds, so one that has been made can seem unstable, most of all where that element is among its competing phases.", "r²SCAN can give a metal moments that are too large, or that the real one lacks, and can choose the wrong order."], "caution": "The crystal's structure or ground state is in some doubt; see the notes after the results.", "structure": {"cell": {"a": 4.05, "c": 15.686}, "sites": [["Sr", "3a", 0, 0, 0], ["Co", "3b", 0, 0, 0.5], ["Ni", "6c", 0, 0, 0.1862]], "relaxed_in": "r²SCAN", "starting_structure": "a calculated one from the Alexandria database"}, "values": {"unscreened_plasma_energy_of_free_electrons_eV": 3.97, "least_unscreened_plasma_energy_over_polarisations_eV": 2.42, "polarisation_of_plasmon_and_onset": "across c", "lowest_plasmon_eV": 7.33, "interband_onset_eV": null, "reflectance_percent": {"450 nm": 49, "550 nm": 50, "633 nm": 50, "650 nm": 51}, "permittivity_at_633_nm": {"ε1": -2.2, "ε2": 13}, "dip_in_reflectance": {"wavelength_nm": 510, "reflectance_percent": 49}, "interband_ε2": {"0.5 eV": 23, "0.75 eV": 19, "1 eV": 25, "1.25 eV": 23, "1.5 eV": 16, "2 eV": 13, "3 eV": 11, "5 eV": 4.1}, "plasmonic_quality_−ε1/ε2_at_633_nm": 0.17, "colour_CIELAB": {"L*": 76, "a*": 0, "b*": 0, "C*": 1}, "sunlight_absorbed_by_an_opaque_piece_percent": 44, "daylight_through_a_10_nm_film_percent": 35, "width_of_hyperbolic_range_eV": 0.0, "absorption_of_a_small_sphere_in_water_um2_per_um3": {"400 to 700 nm": 17, "700 to 1350 nm": 6.1}, "mean_interband_ε2_from_800_to_2500_nm": 21}, "ground_state": {"method": "r²SCAN", "program": "dft", "energy_above_hull_meV_per_atom": 50, "magnetic_order": "antiferromagnetic", "kind_of_order_is_decided_in_this_method": false}, "notes_on_the_results": {"notes": ["The free electrons' plasma energy is 3.97 eV (4.6 across c and 2.4 along c). The plasmon is given for light polarised across c, where the crystal conducts best. With the transitions between bands, the lowest plasmon lies at 7.33 eV, where that polarisation's ε₁ rises through zero and ε₂, with the free electrons' part, is 1.4. By axis, the lowest plasmons are: 7.33 eV across c and none under 8 eV (a zero at 0.72 eV is too damped) along c.", "Up to 8 eV, the mean ε₂ of the transitions between bands has a local peak of 26 at 1.0 eV. For light polarised across c, the ε₂ of the transitions between bands is already over 1 at 0.3 eV, the lowest energy that is looked at, so no onset is given. A clear window, in which it stays under 1 just above the plasmon, is looked for only where the plasmon lies under 5 eV.", "At 633 nm, by axis, ε is −6.5 + 16i across c and 6.2 + 7.5i along c. Depending on the polarisation, it reflects 59% across c and 31% along c, a contrast of 28 points.", "The absorption of a small sphere of it in water has no strong, clear peak between 0.5 and 5 eV, but rises to 136 μm² per μm³ by 5 eV. The sphere's plasmon needs ε₁ near −3.5 and a small ε₂.", "From 0.73 eV to 4.00 eV, ε₁ is negative for one polarisation and positive for another, and that is the widest of several such stretches. But to count as hyperbolic it has to be larger in size than ε₂ in both, and no such range is 0.05 eV wide. Within that stretch it comes nearest at 0.79 eV, where ε is −24 + 34i across c and 3.9 + 5.3i along c.", "The remaining notes are on the crystal's structure and ground state.", "The magnetic order is undecided, since the lowest states are too close to rank with confidence."]}, "run_times": {"this_property": ["r²SCAN single point with independent-particle optics (8 atoms, 2,000 k-points, 149 bands, k·p interpolation between the k-points, spin-polarised): 92 s on 16 vCPUs (AMD EPYC)."]}}